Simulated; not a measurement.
{"formula": "Ni8GaSb2", "space_group": "C2/m", "property": "relaxed structure and formation energy", "method": {"name": "r²SCAN", "program": "dft", "known_error": "On alloys and other crystals with few anions or none in our tests, it missed measured formation enthalpies by 0.05 eV per atom and volumes by 1.5% on average. Its competing phases and elements may have used any of our builds. Put on one zero, their energies agreed within 0.13 meV per atom in nine of ten, but about one magnetic run in fifty ended in another state."}, "notes": ["A learned potential took the relaxation's first steps, and DFT finished it. No distortion of lower symmetry was looked for, except any that an order of spins or orbitals brings, so the crystal may be unstable against one.", "The values with spin–orbit coupling rest on a further run, with no atom moved. All the others leave it out.", "The hull is built from a list of measured and predicted phases of these elements, in the same method. Most of those were relaxed by a learned potential and then loosely by DFT, which in a few left the potential's cell as it was.", "In our tests the cohesive energies of 22 transition metals missed by 0.4 eV per atom on average, and a compound carries its elements' errors in proportion.", "The states at the Fermi level are averaged over about 0.1 eV.", "A label such as Ni1 counts that element's sites, in the structure's order.", "Our list of phases has no other structure of this formula, so none was compared."], "values": {"formation_energy_eV_per_atom": -0.088, "energy_above_hull_meV_per_atom": 105, "cohesive_energy_eV_per_atom": 4.19, "band_gap_eV": 0.0, "states_at_fermi_level_per_eV_per_atom": 0.75, "unenhanced_sommerfeld_coefficient_mJ_per_K2_per_mol_of_atoms": 1.76, "density_g_per_cm3": 9.34, "volume_Å3_per_atom": 12.65, "magnetic_order": "none", "formation_energy_with_spin_orbit_eV_per_atom": -0.087, "band_gap_with_spin_orbit_eV": 0.0, "states_at_fermi_level_with_spin_orbit_per_eV_per_atom": 0.75, "dimensions_of_bonding": 3, "is_polar": false, "nearest_neighbours_Å": {"Ni–Ni": 2.41, "Ni–Ga": 2.44, "Ni–Sb": 2.46}, "neighbours": {"Ni1": "8 Ni at 2.41 to 2.75 Å, 1 Ga at 2.44 Å and 2 Sb at 2.53 Å", "Ni2": "3 Sb (1 at 2.46 and 2 at 2.53 Å), 1 Ga at 2.47 Å and 8 Ni at 2.56 to 2.94 Å", "Ni3": "3 Sb (1 at 2.53 and 2 at 2.73 Å), 7 Ni at 2.54 to 2.94 Å and 2 Ga at 2.66 Å [distorted cuboctahedron]", "Ni4": "9 Ni at 2.41 to 2.75 Å, 1 Sb at 2.50 Å and 2 Ga at 2.54 Å [cuboctahedron]", "Ga": "12 Ni at 2.44 to 2.66 Å [cuboctahedron]", "Sb": "9 Ni at 2.46 to 2.73 Å"}, "shortest_distances_of_other_pairs_Å": {"Sb–Sb": 3.29, "Ga–Ga": 3.74, "Ga–Sb": 3.86}, "lowest_mixture_of_other_formulas": [{"formula": "Ni3Ga", "space_group": "Pm-3m", "share_of_atoms": 0.364, "formation_energy_eV_per_atom": -0.278, "structure_is_from": "the Materials Project"}, {"formula": "NiSb", "space_group": "P6_3/mmc", "share_of_atoms": 0.364, "formation_energy_eV_per_atom": -0.255, "structure_is_from": "the Materials Project"}, {"formula": "Ni", "share_of_atoms": 0.273}], "energy_above_that_mixture_meV_per_atom": 105}, "structure": {"cell": {"a": 13.701, "b": 3.736, "c": 5.814, "beta": 110.7}, "sites": [["Ni", "4i", 0.0786, 0, 0.4471], ["Ni", "4i", 0.1655, 0, 0.92], ["Ni", "4i", 0.3565, 0, 0.7986], ["Ni", "4i", 0.468, 0, 0.2596], ["Ga", "2a", 0, 0, 0], ["Sb", "4i", 0.2989, 0, 0.3341]], "relaxed_in": "r²SCAN", "before_relaxation": {"source": "a calculated one from the Alexandria database", "space_group": "C2/m", "cell": {"a": 13.786, "b": 3.78, "c": 5.872, "beta": 110.13}, "sites": [["Ni", "4i", 0.0797, 0, 0.4474], ["Ni", "4i", 0.1667, 0, 0.9196], ["Ni", "4i", 0.3556, 0, 0.7995], ["Ni", "4i", 0.4682, 0, 0.2597], ["Ga", "2a", 0, 0, 0], ["Sb", "4i", 0.298, 0, 0.3344]]}}, "notes_on_the_results": {"notes": ["The formation energy is relative to ferromagnetic fcc Ni, α-Ga and rhombohedral Sb.", "No lower state came from starting with parallel or opposed spins. The first, coarse run had moments, which died in the relaxation."]}, "run_times": {"relaxation_and_ground_state": ["The learned potential PET-OMat, first guess at the structure, which DFT may not use (11 atoms): 13 s on 4 vCPUs (Intel Xeon).", "r²SCAN single point, 3 runs (11 atoms): from 10 s (240 k-points, light settings) to 22 s (64 k-points, spin-polarised) on 4 vCPUs, summing to 43 s.", "r²SCAN single point, 9 runs: from 5 s (11 atoms, 240 k-points, spin-polarised, light settings) to 43 s (22 atoms, 120 k-points, spin-polarised, light settings) on 16 vCPUs, summing to 2.8 min.", "r²SCAN relaxation, 2 runs (11 atoms, 300 k-points, spin-polarised, 5 steps): 14 to 15 s each on 16 vCPUs (AMD EPYC).", "r²SCAN single point with band energies (11 atoms, 405 k-points, bands at 414 k-points): 14 s on 16 vCPUs (AMD EPYC).", "r²SCAN single point with density of states (11 atoms, 135 k-points, 1,080-point k-mesh for the density of states): 7 s on 16 vCPUs (AMD EPYC).", "r²SCAN+SOC single point with density of states (11 atoms, 135 k-points, 1,080-point k-mesh for the density of states): 71 s on 16 vCPUs (Intel Xeon).", "Together these used 80 vCPU-minutes."]}}